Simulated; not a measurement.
{"formula": "V5W5Si6", "space_group": "Cm", "property": "electric field gradients and quadrupole couplings", "method": {"name": "r²SCAN", "program": "dft", "known_error": "In our tests on 74 crystals, 83 quadrupole couplings of various elements lay typically 10% from the measured ones, and within 25% four times in five, though small ones can be far off."}, "notes": ["The gradients are for atoms at rest. Vzz is the tensor's principal value of largest size. A coupling is the size of eQVzz/h, for the isotope's tabulated quadrupole moment Q (Stone, IAEA, INDC(NDS)-0833, 2021). A site's number counts its element's sites in the structure's order.", "Spin–orbit coupling is left out, which can move the gradients at and beside W. In our tests it moved some heavy elements' by next to nothing, and Bi's in Bi₂Se₃ by over half.", "We haven't compared a gradient at W1, W2, W3 and W4 with measurement, so the known error doesn't cover it.", "The remaining notes are on the crystal's structure and ground state.", "The crystal lies 41 meV per atom above another structure of this formula, one from Alexandria in space group Amm2."], "caution": "Some of these results are doubtful; see the notes after them.", "values": {"sites": {"V1": {"Vzz_1e21_V_per_m2": -2.3, "asymmetry": 0.75, "Vzz_axis": "towards a neighbouring W", "isotope": "51V", "quadrupole_coupling_size_MHz": 2.89, "highest_NQR_line_MHz": 0.583}, "V2": {"Vzz_1e21_V_per_m2": -2.35, "asymmetry": 0.96, "Vzz_axis": "at 43° to its shortest bond (to Si)", "isotope": "51V", "quadrupole_coupling_size_MHz": 2.96, "highest_NQR_line_MHz": 0.571}, "V3": {"Vzz_1e21_V_per_m2": 2.13, "asymmetry": 0.87, "Vzz_axis": "along b", "isotope": "51V", "quadrupole_coupling_size_MHz": 2.68, "highest_NQR_line_MHz": 0.527}, "V4": {"Vzz_1e21_V_per_m2": -2.51, "asymmetry": 0.93, "Vzz_axis": "at 49° to its shortest bond (to Si)", "isotope": "51V", "quadrupole_coupling_size_MHz": 3.15, "highest_NQR_line_MHz": 0.612}, "V5": {"Vzz_1e21_V_per_m2": 1.75, "asymmetry": 0.96, "Vzz_axis": "along b", "isotope": "51V", "quadrupole_coupling_size_MHz": 2.2, "highest_NQR_line_MHz": 0.425}, "W1": {"Vzz_1e21_V_per_m2": 9.7, "asymmetry": 0.57}, "W2": {"Vzz_1e21_V_per_m2": 10.9, "asymmetry": 0.58}, "W3": {"Vzz_1e21_V_per_m2": 8.86, "asymmetry": 0.65}, "W4": {"Vzz_1e21_V_per_m2": -12.9, "asymmetry": 0.24}, "Si1": {"Vzz_1e21_V_per_m2": 4.4, "asymmetry": 0.45}, "Si2": {"Vzz_1e21_V_per_m2": 4.53, "asymmetry": 0.42}, "Si3": {"Vzz_1e21_V_per_m2": 4.4, "asymmetry": 0.27}, "Si4": {"Vzz_1e21_V_per_m2": 4.56, "asymmetry": 0.4}, "Si5": {"Vzz_1e21_V_per_m2": 3.36, "asymmetry": 0.27}}}, "structure": {"cell": {"a": 13.353, "b": 4.903, "c": 9.426, "beta": 134.8}, "sites": [["V", "2a", 0, 0, 0], ["V", "2a", 0.0515, 0, 0.5499], ["V", "2a", 0.3495, 0, 0.6961], ["V", "2a", 0.4982, 0, 0.143], ["V", "2a", 0.5507, 0, 0.6965], ["W", "2a", 0.1995, 0, 0.995], ["W", "2a", 0.7007, 0, 0.548], ["W", "2a", 0.8497, 0, 0.1449], ["W", "4b", 0.2754, 0.2499, 0.3477], ["Si", "2a", 0.1068, 0, 0.3489], ["Si", "2a", 0.4464, 0, 0.3501], ["Si", "2a", 0.6003, 0, 0.0045], ["Si", "2a", 0.9455, 0, 0.6859], ["Si", "4b", 0.276, 0.2481, 0.8449]], "relaxed_in": "r²SCAN", "starting_structure": "a calculated one from the Materials Project"}, "ground_state": {"method": "r²SCAN", "program": "dft", "energy_above_hull_meV_per_atom": 41, "magnetic_order": "none"}, "notes_on_the_results": {"notes": ["By Löwdin's projections, V1's d orbitals hold 4.04 electrons, and dxy + dx²−y² − (dxz + dyz)/2 − dz² is −0.04, with z along the axis of Vzz; V2's d orbitals hold 4.05 electrons, and dxy + dx²−y² − (dxz + dyz)/2 − dz² is −0.05, with z along the axis of Vzz; V4's d orbitals hold 4.05 electrons, and dxy + dx²−y² − (dxz + dyz)/2 − dz² is −0.07, with z along the axis of Vzz. These counts move charge from anions to cations, so they compare only between sites with like neighbours, and to about 0.03 electron. A positive imbalance makes Vzz more positive, but uneven p orbitals, which aren't counted, often outweigh it.", "At W1, W2, W3, W4, Si1, Si2, Si3, Si4 and Si5, a coarser mesh of k-points may change the gradient by up to a quarter, or by 0.04 × 10²¹ V/m² where it is small.", "Where the asymmetry is near 1, Vzz's sign and axis say little."]}, "run_times": {"this_property": ["r²SCAN single point with electric field gradients, 2 runs (16 atoms): 23 s (450 k-points) and 44 s (900 k-points) on 16 vCPUs (AMD EPYC).", "r²SCAN single point (16 atoms, 450 k-points): 35 s on 16 vCPUs (AMD EPYC).", "Together these used 27 vCPU-minutes."]}}